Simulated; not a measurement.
{"formula": "BiInS2", "space_group": "C2/m", "property": "surface energy and work function", "of": {"face": "(1 0 0)", "termination": "half a plane of Bi, with half a plane of Bi at 0.11 Å and 2 S at 2.82 Å beneath it as cut"}, "method": {"name": "r²SCAN+rVV10 on a slab", "program": "dft"}, "notes": ["The cut isn't flat, but goes round some atoms.", "The cut breaks 7.9 Bi–S (2.70 to 2.96 Å) bonds per nm², for the two new faces together.", "The slab is bare and stoichiometric. A learned potential (PET-OMat) chose its cut and starting positions, from which r²SCAN+rVV10 relaxed it.", "The values leave out spin–orbit coupling."], "caution": "Some of these results are doubtful; see the notes after them.", "values": {"surface_energy_J_per_m2": null, "work_function_eV": null}, "structure": {"cell": {"a": 16.721, "b": 3.987, "c": 6.389, "beta": 91.21}, "sites": [["Bi", "4i", 0.2466, 0, 0.6823], ["In", "2a", 0, 0, 0], ["In", "2d", 0, 0.5, 0.5], ["S", "4i", 0.0852, 0, 0.6631], ["S", "4i", 0.4156, 0, 0.828]], "relaxed_in": "r²SCAN+rVV10", "starting_structure": "a calculated one from the Alexandria database", "slab": {"atoms": 32, "thickness_A": 16.7, "surface_cell": {"a": 3.99, "b": 12.78, "gamma": 90.0}}}, "ground_state": {"method": "r²SCAN+rVV10", "program": "dft", "energy_above_hull_meV_per_atom": 32, "magnetic_order": "none"}, "notes_on_the_results": {"notes": ["More than 3.5 Å below the face, neighbouring atoms move 0.6 Å against each other as the slab relaxes, so it may no longer be a piece of this crystal. So its figures are unreliable, and none is given as a value.", "The remaining notes are on the crystal's structure and ground state.", "Spin–orbit coupling takes the ground state's density of states at the Fermi level from 0.03 to 0.06 per eV per atom."], "on_the_method": {"known_error": "None applies, since it gives no value."}}, "run_times": {"this_property": ["The learned potential PET-OMat, first guess at the structure, which DFT may not use (8 atoms): 8 s on 4 vCPUs (AMD EPYC).", "The learned potential PET-OMat, screening and relaxations of candidate slabs, 4 runs (at most 112 atoms): from 45 s (1 face) to 7.8 min (15 faces) on 16 vCPUs, summing to 10 min.", "r²SCAN+rVV10 relaxation in a fixed cell, 5 runs (cell with vacuum): from 71 s (32 atoms, 30 k-points, 10 steps) to 1.9 min (48 atoms, 25 k-points, 8 steps) on 16 vCPUs (AMD EPYC), summing to 7.1 min.", "r²SCAN+rVV10 single point, 10 runs: from 25 s (8 atoms, 1,078 k-points) to 96 s (48 atoms, 49 k-points, cell with vacuum) on 16 vCPUs (AMD EPYC), summing to 8.4 min.", "Together these used 7.0 vCPU-hours.", "These runs were for 5 cuts of its faces together."]}}